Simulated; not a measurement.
{"formula": "Ba3In4Ge4", "space_group": "Immm", "property": "Bader charges", "method": {"name": "r²SCAN, with Bader's analysis of the density", "program": "our DFT code", "known_error": "In our tests on over 100 crystals, our DFT code's and VASP's mean charges of an element differed by 0.01 e in the median, and by about 0.3 e at most, in perchlorates, where our DFT code's match a calculation with all the electrons."}, "notes": ["Sites are numbered by element in the order of the structure's list, and are given only where an element's atoms differ by 0.05 e or more.", "A Bader charge is not an oxidation state: in a salt it's usually smaller, and in an alloy it also counts how the atoms share the space.", "Our own script averages the atoms' charges, and gives any maximum of the density on a bond between two like atoms of a non-metal or metalloid to those atoms.", "Electrons between the atoms, as in an electride, count as an atom's unless the density has a maximum there."], "values": {"mean_charges_e": {"Ba": 1.21, "In": 0.0, "Ge": -0.91}, "charges_of_unlike_sites_e": {"Ba1": 1.27, "Ba2": 1.18, "Ge1": -1.03, "Ge2": -0.79}, "mean_basin_volumes_Å3": {"Ba": 28.5, "In": 27.2, "Ge": 30.6}}, "structure": {"cell": {"a": 5.258, "b": 7.605, "c": 15.849}, "sites": [["Ba", "2a", 0, 0, 0], ["Ba", "4j", 0.5, 0, 0.3774], ["In", "8l", 0, 0.3009, 0.33], ["Ge", "4h", 0, 0.1708, 0.5], ["Ge", "4i", 0, 0, 0.2132]], "relaxed_in": "r²SCAN", "starting_structure": "a calculated one from the Alexandria database"}, "ground_state": {"method": "r²SCAN", "program": "our DFT code", "energy_above_hull_meV_per_atom": 119, "magnetic_order": "none"}, "run_times": {"this_property": ["Our DFT code, r²SCAN single point with Bader charges (11 atoms, 320 k-points): 19 s on 16 vCPUs (Intel Xeon)."]}}